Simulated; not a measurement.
{"formula": "Y5MgAg6", "space_group": "Immm", "property": "optical response and colour of a metal", "method": {"name": "r²SCAN", "program": "dft", "known_error": "In our tests on 21 metals, its reflectance near 633 nm missed the measured one by 4 percentage points in the median, but by 19 to 28 in copper, TiN and AuAl₂, and in an earlier test by 38 in VN."}, "notes": ["The spectrum is that of independent particles, without local fields or spin–orbit coupling. The free electrons' damping isn't calculated, but taken as 0.1 eV. The transitions between bands are smeared by 0.1 eV, and their lifetimes, which would smooth peaks and dips, are left out.", "A reflectance is a flat surface's at normal incidence, and the colour is that of its mirror reflection in daylight. They and ε are means over polarisations. The film is free-standing and has that mean ε, and the sunlight is AM1.5G. The sphere is far smaller than the wavelength, and a value for a range is a mean over photon energy.", "r²SCAN puts the filled d bands of Ag too high, so any transitions from them begin too low, in a true metal by some tenths of an eV.", "The lowest plasmon is taken as the first energy at which ε₁ rises through zero with an ε₂ under 2, or under 5 if that zero is sharp. The strongest peak of energy loss can lie far higher. Over 8 eV ε₁ often grazes zero, so the plasmon can be many eV wide, and another zero could have counted. Its energy hasn't been tested against measurement."], "values": {"unscreened_plasma_energy_of_free_electrons_eV": 3.73, "least_unscreened_plasma_energy_over_polarisations_eV": 3.44, "polarisation_of_plasmon_and_onset": "along b", "lowest_plasmon_eV": 11.54, "interband_onset_eV": null, "reflectance_percent": {"450 nm": 39, "550 nm": 42, "633 nm": 53, "650 nm": 57}, "permittivity_at_633_nm": {"ε1": -4.0, "ε2": 6.0}, "interband_ε2": {"0.5 eV": 104, "0.75 eV": 41, "1 eV": 22, "1.25 eV": 13, "1.5 eV": 9.0, "2 eV": 5.9, "3 eV": 6.9, "5 eV": 5.3}, "plasmonic_quality_−ε1/ε2_at_633_nm": 0.67, "colour_CIELAB": {"L*": 72, "a*": 5, "b*": 5, "C*": 7}, "sunlight_absorbed_by_an_opaque_piece_percent": 36, "daylight_through_a_10_nm_film_percent": 50, "width_of_hyperbolic_range_eV": 0.0, "absorption_of_a_small_sphere_in_water_um2_per_um3": {"400 to 700 nm": 33, "700 to 1350 nm": 6.3}, "mean_interband_ε2_from_800_to_2500_nm": 30}, "structure": {"cell": {"a": 5.067, "b": 7.161, "c": 15.212}, "sites": [["Y", "2a", 0, 0, 0], ["Y", "4i", 0, 0, 0.3351], ["Y", "4j", 0.5, 0, 0.1693], ["Mg", "2d", 0.5, 0, 0.5], ["Ag", "4h", 0, 0.2489, 0.5], ["Ag", "8l", 0, 0.256, 0.1617]], "relaxed_in": "r²SCAN", "starting_structure": "a calculated one from the Alexandria database"}, "ground_state": {"method": "r²SCAN", "program": "dft", "energy_above_hull_meV_per_atom": 23, "magnetic_order": "none"}, "notes_on_the_results": {"notes": ["The free electrons' plasma energy is 3.73 eV (3.5 along a, 4.2 along b and 3.4 along c). The plasmon is given for light polarised along b, where the crystal conducts best. That polarisation's ε₁ first rises through zero at 3.40 eV, but with an ε₂ of 5.9 that is too damped to count as a plasmon. The lowest zero that is sharp, or has little loss, is the plasmon at 11.54 eV.", "Up to 8 eV, the mean ε₂ of the transitions between bands has local peaks of 7.5 at 2.4 eV and 6.9 at 5.7 eV. For light polarised along b, the ε₂ of the transitions between bands is already over 1 at 0.3 eV, the lowest energy that is looked at, so no onset is given. A clear window, in which it stays under 1 just above the plasmon, is looked for only where the plasmon lies under 5 eV.", "At 633 nm, depending on the polarisation, it reflects 48% along a, 54% along b and 57% along c, a contrast of 9 points.", "Between 0.5 and 5 eV, a small sphere of it in water absorbs with its most prominent peak at 1.99 eV, where its cross-section for each volume is 35 μm² per μm³ and ε is −4.1 + 5.9i for the polarisation that absorbs most. By 5 eV that cross-section has risen further, to 66. The sphere's plasmon needs ε₁ near −3.5 and a small ε₂.", "From 3.11 eV to 3.40 eV, ε₁ is negative for one polarisation and positive for another, and that is the widest of several such stretches. But to count as hyperbolic it has to be larger in size than ε₂ in both, and no such range is 0.05 eV wide. Within that stretch it comes nearest at 3.21 eV, where ε is −0.26 + 6.5i along a, −0.18 + 6.8i along b and 0.26 + 5.9i along c."]}, "run_times": {"this_property": ["r²SCAN single point with independent-particle optics (12 atoms, 240 k-points, 120-point k-mesh for the optics, 195 bands, k·p interpolation between the k-points): 2.4 min on 4 vCPUs (AMD EPYC)."]}}